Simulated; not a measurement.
{"formula": "Ba2BiGaO6", "space_group": "R-3m", "property": "band gap", "method": {"name": "HSE06, without phonons or spin–orbit coupling, but for the values that name the coupling", "program": "dft", "known_error": "In our tests on 31 oxides and halides of Zn, Cd, Ga, In, Ge, Sn or Sb, HSE06's gap was nearly always narrower than the measured one, by 0.55 eV on average."}, "notes": ["The change that spin–orbit coupling makes to the gap is from HSE06 made self-consistent with it."], "structure": {"cell": {"a": 5.879, "c": 29.443}, "sites": [["Ba", "6c", 0, 0, 0.1311], ["Ba", "6c", 0, 0, 0.2851], ["Bi", "6c", 0, 0, 0.408], ["Ga", "3a", 0, 0, 0], ["Ga", "3b", 0, 0, 0.5], ["O", "18h", 0.1541, 0.8459, 0.4574], ["O", "18h", 0.1592, 0.8408, 0.0391]], "relaxed_in": "r²SCAN", "starting_structure": "a calculated one from the Alexandria database"}, "values": {"band_gap_eV": 1.99, "gap_type": "direct", "valence_top_at": "Γ", "conduction_bottom_at": "Γ", "least_direct_gap_eV": 1.99, "band_gap_with_spin_orbit_eV": 2.02, "least_direct_gap_with_spin_orbit_eV": 2.02}, "ground_state": {"method": "r²SCAN", "program": "dft", "energy_above_hull_meV_per_atom": 43, "band_gap_eV": 1.03, "band_gap_with_spin_orbit_eV": 1.06, "magnetic_order": "none"}, "run_times": {"this_property": ["HSE06 single point with band energies (20 atoms, 64 k-points, bands at 2 k-points): 71 s on 16 vCPUs (Intel Xeon).", "HSE06 single point (20 atoms, 16 k-points): 21 s on 16 vCPUs (Intel Xeon).", "HSE06+SOC single point (20 atoms, 16 k-points): 74 s on 16 vCPUs (Intel Xeon).", "Together these used 44 vCPU-minutes."]}}